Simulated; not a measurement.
{"material": "amorphous SiO₂/largely crystalline HfO₂ with an oxide layer of 50% La and 50% Ta", "family": "dipole layers between amorphous silica and largely crystalline hafnia", "design": {"dopant": "La", "codopant": "Ta", "share": 50}, "added_cations_1e14_per_cm2": {"La": 3.63, "Ta": 3.63}, "method": "Learned potentials made this structure. NEP89 quenched the two films, and PET-MAD relaxed them, and then, with every mass set to 25 u, melted the middle of the stack at 5000 K, held it at 3200 K for 4.5 ps, cooled it to 1400 K in 9 ps and then to 100 K, and relaxed it. r²SCAN at 500 eV (PAW, Γ point, dipole correction) then relaxed it for up to 12 steps, towards 0.12 eV/Å. Atoms tagged 0 stayed where the potentials put them, and those tagged 2 moved as one body. The undoped stacks' and crystalline oxides' values were calculated beforehand in the DFT code, with the same PAW files. A threshold shift is the vacuum step of a blank, which is the same stack with a layer of HfO₂, less this stack's.", "check_against_measurements": "This method missed its check: for six elements, differences between mean shifts were 0.32 V off, where 0.25 was allowed and predicting no change gives 0.44. That supports a large change's direction, and not its size. The other quantities are unchecked.", "limits": "There is no silicon channel, gate metal or fixed charge, and the layer was put at the interface by hand. The potentials have no explicit long-range electrostatics. PET-MAD's energies favour large dipoles more than r²SCAN's do, so it probably exaggerates differences between layers. The slab's free faces can set its gap. The melt's height is fixed by an assumed volume for each oxide, which the added thickness mostly repeats.", "note": "This is one small glass. Its step scatters from glass to glass by 0.6 to 1.2 V, depending on the layer, so only the mean of many is a prediction. A state's shares are as the DFT code divides it among the atoms, and another division would give other shares.", "zero_of_the_shifts": "The blank only adds HfO₂ to HfO₂, which should shift nothing, yet its vacuum step lies 0.26 ± 0.05 V from that of the stack with no layer, for an unknown cause. So the zero of these shifts is unsure by about that much, and those from the blank were mostly more negative than the measured ones.", "threshold_shift_of_all_cells_V": {"mean": -0.384, "standard_error": 0.066, "cells": 128, "mean_from_the_stack_with_no_layer": -0.119}, "r2SCAN": {"vacuum_step_hafnia_less_silica_eV": -1.145, "slab_gap_eV": 4.348, "highest_filled_state_shares": {"O": 0.94, "Si": 0.0, "Hf": 0.03, "Ta": 0.01, "La": 0.02}, "lowest_empty_state_shares": {"O": 0.38, "Si": 0.01, "Hf": 0.16, "Ta": 0.41, "La": 0.04}, "threshold_shift_V": -0.206, "largest_force_left_eV_per_angstrom": 1.065, "dopants": {"La": {"effective_coordination_number": 5.09, "oxygen_bond_angstrom": 2.419, "share_of_its_oxygens_on_Si": 0.18, "share_of_its_oxygens_on_Hf": 0.41}, "Ta": {"effective_coordination_number": 4.92, "oxygen_bond_angstrom": 1.939, "share_of_its_oxygens_on_Si": 0.35, "share_of_its_oxygens_on_Hf": 0.35}}, "Si_O_Si_bridges": 44, "oxygens_on_one_Si": 8, "O_O_bonds": 0}, "structure_from_the_learned_potentials": {"cell_angstrom": [10.5, 10.5, 29.0], "elements": "O O O O Si O O Si O Si O Si O O O O O Si Si O O Si Si Si O Si O O O Si O O O Si Si O O O Si O Si O O Si O Si O O Si O O O O O Si O O O O O O Si O Si Si O O O Si O O Si O O Hf O O O O O Hf O Hf Hf O O O Hf Hf O Hf Hf O O Hf Hf O O O O O O O O O Hf O O Hf Hf O O O O O O O Hf O O O Hf Hf Hf O Hf Hf O O O Hf O O O Hf O O O Hf O Hf O Hf O O O O O O Ta Ta O Ta La O La O O O O O O La La O O O Ta", "tags": "111010101100111010101010011111110101000001110000000000011001110011110001112212122212112122222111111122121221212212112121112111222212211221112122111111111111111111111111", "positions_angstrom": [[3.045, 5.795, 11.199], [7.938, 7.994, 9.746], [10.142, 0.949, 11.466], [5.884, 2.443, 5.291], [0.365, 9.96, 11.305], [0.564, 1.267, 5.206], [5.23, 2.29, 11.521], [8.22, 1.629, 8.091], [8.954, 5.82, 8.916], [4.602, 6.272, 11.197], [4.979, 0.571, 7.056], [3.121, 4.092, 7.474], [7.496, 7.929, 12.565], [0.918, 9.678, 9.757], [4.965, 3.965, 14.263], [8.508, 2.124, 5.051], [9.726, 8.832, 11.574], [9.2, 8.319, 5.668], [1.742, 8.605, 8.786], [8.0, 7.351, 5.062], [5.513, 0.558, 9.746], [5.835, 0.018, 8.309], [8.495, 7.797, 11.297], [1.862, 1.843, 8.568], [3.276, 1.653, 5.422], [4.544, 8.009, 8.667], [8.386, 1.807, 9.666], [3.056, 5.022, 8.793], [0.722, 4.94, 10.152], [2.104, 5.718, 9.897], [9.289, 3.682, 10.931], [1.55, 7.179, 9.505], [7.012, 6.582, 7.339], [9.632, 5.21, 10.273], [3.934, 6.487, 5.96], [3.307, 9.013, 8.997], [9.583, 1.3, 7.288], [5.411, 6.386, 5.266], [4.66, 1.943, 6.24], [0.157, 7.94, 5.019], [6.974, 6.236, 5.738], [3.839, 9.326, 13.876], [2.992, 2.144, 9.732], [9.775, 2.151, 10.428], [1.915, 0.639, 7.476], [9.534, 1.0, 5.684], [1.792, 3.168, 7.606], [2.84, 7.321, 5.101], [8.152, 7.243, 8.299], [7.395, 0.229, 7.903], [2.162, 9.77, 5.215], [4.149, 7.168, 7.402], [7.429, 4.682, 5.419], [3.195, 5.057, 6.186], [1.643, 8.293, 5.598], [3.62, 0.566, 11.598], [4.966, 6.984, 9.795], [9.048, 9.944, 5.417], [7.467, 2.858, 7.333], [9.119, 6.251, 11.44], [5.698, 5.169, 11.486], [5.242, 0.625, 11.325], [4.41, 3.12, 7.33], [1.981, 0.748, 5.831], [3.499, 2.212, 11.313], [0.482, 2.061, 9.392], [5.794, 8.916, 8.285], [1.477, 9.877, 12.487], [7.337, 3.072, 5.725], [9.196, 7.953, 7.271], [1.437, 8.235, 7.195], [2.49, 10.225, 13.751], [9.185, 3.053, 18.311], [9.062, 8.087, 18.696], [2.163, 0.499, 23.553], [0.411, 6.897, 23.978], [5.837, 3.594, 18.116], [2.167, 9.745, 21.969], [7.579, 0.565, 19.706], [5.664, 9.753, 21.966], [9.162, 0.5, 23.551], [5.664, 7.226, 22.166], [9.213, 9.75, 19.861], [5.663, 0.502, 23.55], [6.018, 7.205, 14.62], [0.377, 3.325, 20.292], [5.663, 1.976, 22.16], [7.254, 2.152, 18.491], [7.415, 8.339, 22.449], [7.414, 4.457, 23.922], [5.663, 5.752, 23.554], [0.415, 3.085, 22.451], [3.915, 4.456, 23.926], [0.423, 0.61, 20.194], [7.16, 7.412, 18.616], [0.454, 1.899, 18.649], [7.298, 8.66, 20.349], [0.413, 5.876, 20.107], [7.502, 5.779, 19.744], [1.963, 3.314, 18.328], [0.414, 4.455, 23.923], [9.164, 7.221, 22.157], [3.894, 8.632, 20.376], [7.417, 6.899, 23.976], [2.138, 0.752, 18.164], [7.414, 3.089, 22.449], [2.164, 7.218, 22.163], [2.882, 1.247, 14.106], [3.912, 8.337, 22.453], [9.3, 4.665, 19.723], [7.414, 9.707, 23.924], [0.412, 9.704, 23.92], [7.338, 3.311, 20.254], [2.164, 1.968, 22.162], [5.552, 1.014, 18.269], [3.892, 5.877, 20.235], [3.912, 6.898, 23.981], [5.632, 4.71, 19.824], [9.165, 1.971, 22.162], [7.523, 6.853, 16.756], [3.956, 3.346, 20.07], [2.135, 4.715, 19.821], [3.913, 3.088, 22.451], [3.825, 7.336, 18.83], [7.697, 1.802, 13.509], [2.168, 9.98, 19.863], [2.163, 5.748, 23.555], [5.663, 4.504, 21.968], [3.913, 1.648, 23.977], [3.915, 9.706, 23.926], [3.759, 2.071, 18.332], [7.413, 1.65, 23.975], [9.161, 9.748, 21.966], [0.077, 8.308, 16.639], [5.628, 10.1, 19.828], [9.165, 4.498, 21.965], [0.414, 1.646, 23.981], [5.4, 6.124, 18.215], [0.496, 7.28, 18.485], [2.225, 8.575, 18.377], [9.163, 5.751, 23.549], [1.773, 4.068, 14.964], [0.415, 8.334, 22.448], [2.166, 4.497, 21.97], [4.654, 7.492, 12.24], [8.145, 4.986, 14.762], [2.261, 6.081, 18.261], [5.512, 8.662, 18.401], [0.286, 1.708, 16.414], [0.213, 10.187, 16.302], [7.685, 0.742, 14.968], [0.484, 8.56, 20.266], [5.537, 8.594, 13.438], [6.009, 5.097, 16.094], [9.25, 10.134, 15.069], [6.932, 3.919, 12.737], [3.804, 2.622, 16.326], [6.492, 9.851, 14.837], [9.938, 5.52, 17.834], [7.543, 1.896, 16.409], [6.055, 10.098, 12.192], [2.873, 3.151, 12.406], [8.427, 7.384, 14.87], [10.24, 3.987, 16.116], [3.851, 0.644, 20.018], [1.579, 9.871, 15.061], [9.809, 0.087, 18.034], [3.257, 3.058, 14.542]]}, "structure_after_r2SCAN": {"cell_angstrom": [10.5, 10.5, 29.0], "elements": "O O O O Si O O Si O Si O Si O O O O O Si Si O O Si Si Si O Si O O O Si O O O Si Si O O O Si O Si O O Si O Si O O Si O O O O O Si O O O O O O Si O Si Si O O O Si O O Si O O Hf O O O O O Hf O Hf Hf O O O Hf Hf O Hf Hf O O Hf Hf O O O O O O O O O Hf O O Hf Hf O O O O O O O Hf O O O Hf Hf Hf O Hf Hf O O O Hf O O O Hf O O O Hf O Hf O Hf O O O O O O Ta Ta O Ta La O La O O O O O O La La O O O Ta", "tags": "111010101100111010101010011111110101000001110000000000011001110011110001112212122212112122222111111122121221212212112121112111222212211221112122111111111111111111111111", "positions_angstrom": [[3.066, 5.804, 11.224], [7.86, 7.977, 9.713], [10.18, 0.905, 11.455], [5.884, 2.443, 5.291], [0.303, 9.875, 11.274], [0.564, 1.267, 5.206], [5.006, 2.324, 11.515], [8.22, 1.629, 8.091], [8.975, 5.824, 8.916], [4.59, 6.403, 11.233], [4.979, 0.571, 7.056], [3.121, 4.092, 7.474], [7.323, 7.922, 12.444], [0.884, 9.638, 9.731], [4.322, 3.809, 14.1], [8.508, 2.124, 5.051], [9.597, 8.828, 11.486], [9.2, 8.319, 5.668], [1.739, 8.574, 8.791], [8.0, 7.351, 5.062], [5.534, 0.652, 9.717], [5.835, 0.018, 8.309], [8.394, 7.773, 11.26], [1.862, 1.843, 8.568], [3.276, 1.653, 5.422], [4.549, 7.972, 8.688], [8.413, 1.791, 9.665], [3.04, 4.994, 8.811], [0.719, 4.947, 10.213], [2.111, 5.704, 9.931], [9.284, 3.667, 10.928], [1.544, 7.146, 9.494], [7.012, 6.582, 7.339], [9.626, 5.212, 10.29], [3.934, 6.487, 5.96], [3.305, 8.965, 9.031], [9.583, 1.3, 7.288], [5.411, 6.386, 5.266], [4.66, 1.943, 6.24], [0.157, 7.94, 5.019], [6.974, 6.236, 5.738], [3.761, 9.461, 13.917], [3.038, 2.123, 9.633], [9.795, 2.13, 10.447], [1.915, 0.639, 7.476], [9.534, 1.0, 5.684], [1.792, 3.168, 7.606], [2.84, 7.321, 5.101], [8.152, 7.243, 8.299], [7.395, 0.229, 7.903], [2.162, 9.77, 5.215], [4.149, 7.168, 7.402], [7.429, 4.682, 5.419], [3.195, 5.057, 6.186], [1.643, 8.293, 5.598], [3.51, 0.506, 11.482], [4.995, 6.856, 9.725], [9.048, 9.944, 5.417], [7.467, 2.858, 7.333], [9.062, 6.247, 11.433], [5.685, 5.376, 11.766], [5.135, 0.65, 11.267], [4.41, 3.12, 7.33], [1.981, 0.748, 5.831], [3.319, 2.143, 11.239], [0.504, 2.068, 9.414], [5.775, 8.924, 8.336], [1.387, 9.596, 12.453], [7.337, 3.072, 5.725], [9.196, 7.953, 7.271], [1.437, 8.235, 7.195], [2.257, 10.048, 13.765], [8.325, 2.756, 18.068], [8.22, 7.796, 18.407], [1.271, 0.204, 23.203], [-0.481, 6.603, 23.627], [5.046, 3.397, 17.737], [1.275, 9.451, 21.619], [6.737, 0.263, 19.274], [4.772, 9.458, 21.615], [8.27, 0.205, 23.201], [4.772, 6.931, 21.816], [8.341, 9.475, 19.514], [4.771, 0.208, 23.199], [5.612, 7.152, 14.358], [-0.48, 3.028, 19.967], [4.771, 1.681, 21.809], [6.365, 1.9, 18.104], [6.522, 8.045, 22.099], [6.522, 4.162, 23.572], [4.771, 5.457, 23.204], [-0.477, 2.79, 22.101], [3.023, 4.162, 23.576], [-0.449, 0.362, 19.871], [6.279, 7.165, 18.32], [-0.486, 1.616, 18.301], [6.413, 8.411, 20.008], [-0.461, 5.561, 19.853], [6.624, 5.517, 19.424], [1.027, 2.99, 17.982], [-0.478, 4.16, 23.572], [8.272, 6.926, 21.806], [2.938, 8.332, 20.003], [6.525, 6.605, 23.626], [1.173, 0.415, 17.636], [6.522, 2.795, 22.098], [1.272, 6.923, 21.813], [2.26, 1.134, 13.919], [3.02, 8.043, 22.103], [8.401, 4.348, 19.424], [6.522, 9.413, 23.574], [-0.48, 9.41, 23.57], [6.45, 3.037, 19.93], [1.272, 1.674, 21.811], [4.651, 0.783, 17.962], [3.026, 5.603, 19.859], [3.019, 6.603, 23.631], [4.781, 4.444, 19.458], [8.273, 1.676, 21.811], [6.83, 6.682, 16.523], [3.074, 3.067, 19.676], [1.251, 4.408, 19.492], [3.021, 2.794, 22.101], [2.943, 7.056, 18.451], [8.066, 1.825, 13.65], [1.254, 9.7, 19.538], [1.271, 5.454, 23.204], [4.771, 4.209, 21.617], [3.021, 1.354, 23.627], [3.023, 9.412, 23.576], [2.862, 1.802, 17.97], [6.52, 1.355, 23.624], [8.269, 9.454, 21.616], [-0.514, 7.762, 16.311], [4.752, 9.844, 19.468], [8.272, 4.203, 21.615], [-0.479, 1.352, 23.63], [4.554, 5.917, 17.874], [-0.416, 6.909, 18.255], [1.273, 8.404, 17.91], [8.271, 5.456, 23.198], [1.055, 3.908, 14.663], [-0.478, 8.04, 22.098], [1.274, 4.202, 21.62], [4.497, 7.849, 11.973], [7.641, 4.726, 14.575], [1.368, 5.816, 17.969], [4.618, 8.433, 18.068], [-0.827, 1.333, 16.004], [0.052, 9.582, 16.34], [7.98, 0.605, 14.992], [-0.357, 8.265, 19.952], [5.427, 8.715, 13.371], [5.411, 5.031, 15.718], [9.331, 9.672, 14.834], [6.83, 3.7, 12.58], [2.996, 2.434, 16.096], [6.789, 9.596, 14.696], [9.073, 5.193, 17.573], [6.983, 1.587, 16.228], [6.035, 10.304, 12.229], [2.443, 3.019, 12.201], [8.055, 7.444, 14.784], [9.447, 3.739, 15.715], [2.896, 0.351, 19.609], [1.506, 9.543, 15.117], [9.162, -0.382, 17.706], [2.61, 2.964, 14.299]]}, "run_times": ["melt and quench of 2 cells with the learned potential PET-MAD, 64 runs (168 atoms): 2,310 to 6,753 s each on 4 vCPUs (AMD EPYC, Intel Xeon).", "r²SCAN relaxation, 128 runs (168 atoms): 128 to 709 s each on 16 vCPUs (AMD EPYC, Intel Xeon).", "HSE06 single point, 4 runs (168 atoms): 451 to 754 s each on 16 vCPUs (AMD EPYC)."]}